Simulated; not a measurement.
{"formula": "V2AlC", "space_group": "R3m", "property": "surface energy and work function", "of": {"face": "(0 0 0 1)", "terminations": ["V, with C at 1.13 Å beneath it as cut", "Al, with V at 2.15 Å beneath it as cut"]}, "method": {"name": "r²SCAN on a slab", "program": "dft", "known_error": "In our r²SCAN tests, work functions were 0.2 eV too low on average and up to 0.7 (37 faces of 16 crystals), and five elements' mean surface energies within 21% of measurement; compounds' are untested."}, "notes": ["The surface stress is rough: in our test on one face of a metal, it went from 0.8 to 1.9 N/m with the mesh and the thickness.", "The cut breaks 41.7 V–Al (2.74 Å) bonds per nm², for the two new faces together.", "The slab's two sides differ, so its energy and stress are their means, and any pair of numbers is in the order of the terminations.", "The slab is bare and stoichiometric. A learned potential (PET-OMat) chose its cut and starting positions, from which r²SCAN relaxed it, with its middle held. A reconstruction may have been missed, and no other thickness was tried."], "caution": "The crystal's structure or ground state is in some doubt; see the notes after the results.", "values": {"mean_surface_energy_J_per_m2": 2.44, "work_function_eV": [4.82, 4.19], "mean_tensile_surface_stress_averaged_over_directions_N_per_m": 1.0, "outer_atoms_move_out_from_slab_middle_A": [{"V": -0.04}, {"Al": -0.01}]}, "structure": {"cell": {"a": 2.881, "c": 19.746}, "sites": [["V", "3a", 0, 0, 0], ["V", "3a", 0, 0, 0.2194], ["Al", "3a", 0, 0, 0.4424], ["C", "3a", 0, 0, 0.6099]], "relaxed_in": "r²SCAN", "starting_structure": "a calculated one from the Alexandria database", "slab": {"atoms": 8, "thickness_A": 13.2, "surface_cell": {"a": 2.88, "b": 2.88, "gamma": 120.0}}}, "ground_state": {"method": "r²SCAN", "program": "dft", "energy_above_hull_meV_per_atom": 16, "magnetic_order": "none"}, "notes_on_the_results": {"notes": ["The remaining notes are on the crystal's structure and ground state.", "The crystal lies 16 meV per atom above another structure of this formula, one from the Materials Project in space group P6_3/mmc."]}, "run_times": {"this_property": ["The learned potential PET-OMat, first guess at the structure, which DFT may not use (4 atoms): 11 s on 4 vCPUs (AMD EPYC).", "The learned potential PET-OMat, screening and relaxations of candidate slabs, 3 runs (at most 112 atoms): from 28 s (1 face) to 3.0 min (13 faces) on 16 vCPUs (Intel Xeon), summing to 4.2 min.", "r²SCAN relaxation in a fixed cell (8 atoms, 169 k-points, cell with vacuum, 4 steps): 17 s on 4 vCPUs (AMD EPYC).", "r²SCAN relaxation in a fixed cell, 2 runs (24 atoms, 78 k-points, cell with vacuum, 5 steps): 39 to 62 s each on 16 vCPUs (AMD EPYC).", "r²SCAN single point, 4 runs: from 18 s (8 atoms, 361 k-points, cell with vacuum) to 63 s (4 atoms, 4,104 k-points) on 4 vCPUs (AMD EPYC), summing to 2.8 min.", "r²SCAN single point, 2 runs (24 atoms, 152 k-points, cell with vacuum): 54 to 60 s each on 16 vCPUs (AMD EPYC).", "Together these used 2.3 vCPU-hours.", "These runs were for 3 cuts of its faces together."]}}